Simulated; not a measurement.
{"formula": "La2CoGa6", "space_group": "Fm-3m", "property": "surface energy and work function", "of": {"face": "(1 0 0)", "terminations": ["Ga, with 2 La at 0.27 Å beneath it as cut", "CoGa4, with Ga at 1.95 Å beneath it as cut"]}, "method": {"name": "r²SCAN on a slab", "program": "dft"}, "notes": ["The cut breaks 20.3 La–Ga (3.15 Å), 10.1 Ga–Ga (2.76 Å) and 2.5 Co–Ga (2.49 Å) bonds per nm², for the two new faces together.", "The slab's two sides differ, so its energy and stress are their means, and any pair of numbers is in the order of the terminations.", "The slab is bare and stoichiometric. A learned potential (PET-OMat) chose its cut and starting positions, from which r²SCAN relaxed it, with its middle held.", "The remaining notes are on the crystal's structure and ground state.", "r²SCAN puts the magnetic metals Cr, Fe and Co too low in energy beside many of their compounds, so one that has been made can seem unstable, most of all where that element is among its competing phases."], "caution": "Some of these results are doubtful; see the notes after them.", "values": {"mean_surface_energy_J_per_m2": null, "work_function_eV": null}, "structure": {"cell": {"a": 8.884}, "sites": [["La", "8c", 0.25, 0.25, 0.25], ["Co", "4a", 0, 0, 0], ["Ga", "24e", 0.2802, 0, 0]], "relaxed_in": "r²SCAN", "starting_structure": "a calculated one from the Alexandria database", "slab": {"atoms": 36, "thickness_A": 17.8, "surface_cell": {"a": 6.28, "b": 6.28, "gamma": 90.0}}}, "ground_state": {"method": "r²SCAN", "program": "dft", "energy_above_hull_meV_per_atom": 69, "magnetic_order": "antiferromagnetic", "kind_of_order_is_decided_in_this_method": false}, "notes_on_the_results": {"notes": ["The slab, or the cell that it's set against, may not have kept the crystal's state of spins and orbitals. So its figures are unreliable, and none is given as a value.", "The remaining notes are on the crystal's structure and ground state.", "The magnetic order is undecided, since the lowest states are too close to rank with confidence. Only some starts reach its moments, and DFT often gives such a metal moments that the real one lacks, so this one's may not be real."], "on_the_method": {"known_error": "None applies, since it gives no value."}}, "run_times": {"this_property": ["The learned potential PET-OMat, first guess at the structure, which DFT may not use (18 atoms): 8 s on 4 vCPUs (AMD EPYC).", "The learned potential PET-OMat, screening and relaxations of candidate slabs, 4 runs (at most 96 atoms): from 45 s (1 face) to 97 s (6 faces) on 16 vCPUs, summing to 4.3 min.", "r²SCAN relaxation in a fixed cell, 4 runs (spin-polarised, cell with vacuum): from 80 s (36 atoms, 24 k-points, 5 steps) to 13 min (72 atoms, 18 k-points, 9 steps) on 16 vCPUs (AMD EPYC), summing to 19 min.", "r²SCAN single point, 8 runs (spin-polarised): from 36 s (18 atoms, 648 k-points) to 8.8 min (72 atoms, 45 k-points, cell with vacuum) on 16 vCPUs, summing to 19 min.", "Together these used 11 vCPU-hours.", "These runs were for 4 cuts of its faces together."]}}